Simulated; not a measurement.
{"what": "Modifying a surface, as before an etch: O replaced by S, on bare monoclinic HfO₂(-111)", "coverage": "1 exchange in the cell, which is 0.8 per nm², or 1/3 for each (1×1) cell of the unreconstructed face", "series": "The coverage changes, through 1, 2, 4, 7, 9 and 14 in the cell.", "method": "Plane-wave PAW DFT in our DFT code, with a smooth cutoff centred on 570 eV, a Γ-centred 2×2 mesh, a dipole correction, and Gaussian smearing of 0.02 eV, extrapolated to zero. Slabs and gases were relaxed in r²SCAN+rVV10. RPBE, rev-vdW-DF2 and HSE06 are single points on the r²SCAN+rVV10 structures and lattice, and of those only rev-vdW-DF2 has dispersion. The cell keeps the untreated lattice, so a modified layer can be strained. Energies have no zero-point, thermal or spin–orbit terms, and none is a barrier. Each slab's energy had a search for lower electronic states, spin-polarised ones included (a lighter one in HSE06). Each gas is the lowest of a few shapes, in each functional's own lowest spin, which needn't be the measured ground state.", "starting_surface": "Hf₃₆O₇₂, over 131.0 Å². The slab was cut from the bulk crystal, with 3 trilayers, of which the lowest is held. Its back is bare and relaxed.", "search": "Basin hopping with short anneals, on the learned potentials PET-MAD-XS and PET-MAD-S (1.6), which have no spin, tried 6,350 structures, with the added atoms on the surface, in its bonds and beneath it. The lowest structures on like materials were also tried here, first on a learned potential. The surface's own atoms could move, but none was added or lost beyond the exchange, which fixes only the net composition. A structure didn't count if a molecule had come off, if two like added atoms had bonded, if one lay among the held atoms, or if it stood over 6 Å above the starting top. DFT calculated 4 of them and relaxed 1, with PET-MAD-S choosing the optimiser's steps. The lowest in this cell needn't be the real surface's form, nor one that it can reach.", "known_errors": "This surface's values haven't been checked against measurements. On elemental metals, r²SCAN+rVV10 overbound 14 measured adatoms by a mean 12% of their bonds (0.41 eV), and RPBE erred by 5%. Against nine measured enthalpies of reactions among main-group gases, the bare electronic energies were off by a mean 2% (0.16 eV) in r²SCAN+rVV10, 8% in RPBE, 5% in rev-vdW-DF2 and 2% in HSE06. Against four of tungsten's fluorides, which also lack spin–orbit coupling, r²SCAN+rVV10 overbound by a mean 7% (0.9 eV). Removal energies haven't been checked against measurements, and aren't etch rates. They can jump by several eV between coverages, with how well the hole heals. Of about 1,600 whose remaining atoms another calculation also reached, a fifth were over 10% lower with the rest in its lowest known form. RPBE's removal energies can be far below the others'. In one test each on Si, TiN and HfO₂, relaxing the slabs in RPBE at its own volume raised them by 1, 5 and 19% (up to 0.65 eV), which closed under a fifth of that difference. A second search, twice as hard and from another seed, ended over 0.05 eV a cell above or below the first in 3 of 78 plain overlayers, and in 33 of 76 rebuilt layers. Those 33 differed by a median 3% of the mean reaction energy (0.04 eV), and four by over 10%. On the same structures and one k-point, VASP differed from our DFT code by a mean 0.7% in both 173 reaction energies (0.01 eV) and 100 removal energies (0.03 eV).", "lowest_structure_in_r²SCAN+rVV10": "The added atoms lie on the surface, and break none of its back bonds.", "reaction_energies_eV (negative is downhill)": [{"reaction": "O(surface) + H₂S(g) → S(surface) + H₂O(g)", "mean_from_the_starting_surface": {"r²SCAN+rVV10": -0.47, "RPBE": -0.26, "rev-vdW-DF2": -0.34, "HSE06": -0.51}, "methods_on_its_sign": "they agree"}, {"reaction": "O(surface) + 1/2 S₂(g) → S(surface) + 1/2 O₂(g)", "mean_from_the_starting_surface": {"r²SCAN+rVV10": 1.2, "RPBE": 1.34, "rev-vdW-DF2": 1.32, "HSE06": 1.16}, "methods_on_its_sign": "they agree"}], "the_modified_layer": {"about": "All in r²SCAN+rVV10, as means over each group. For the surface's own atoms, two numbers are the values before and after the modification. Bonds are judged by distance. A back bond joins two of the starting surface's atoms, other than H and terminal groups, and counts as broken once it's 25% longer or another atom has gone into it. ICOHP (more negative for a stronger covalent bond, and not a bond energy) and the bond order ICOBI come from our DFT code's own, still provisional projection, and compare only between bonds of the same elements. Bader's charges are left out where their basins are in doubt. Löwdin's depend on the projection, and show only trends.", "added_atoms": [{"atoms": "1 S, bonded to 3 Hf", "height_over_those_Å": 1.39, "Bader_charge_e": -1.23, "Löwdin_charge_e": -0.55, "S–Hf": {"length_Å": 2.615, "range_Å": [2.52, 2.67], "ICOHP_eV": -3.72, "ICOBI": 0.64}}], "lowest_and_highest_added_atom_over_the_starting_top_Å": [0.25, 0.25], "mean_distance_to_the_nearest_like_added_atom_Å": {"S": 11.87}, "the_surface's_atoms": [{"atoms": "3 Hf, bonded to 1 S of the added atoms", "rise_Å": 0.03, "Bader_charge_e": [2.69, 2.63], "change_of_Löwdin_charge_e": -0.11, "back_bonds_an_atom": {"before": 6.0, "kept": 5.0, "lost_in_the_exchange": 1.0}, "kept_back_bonds": {"to": "O", "length_Å": [2.106, 2.099], "ICOHP_eV": [-4.87, -4.94], "ICOBI": [0.61, 0.617]}}], "broken_back_bonds_in_the_cell": 0}, "levels_eV": {"about": "The edges are the highest filled and lowest empty levels on the mesh, from the vacuum over the top face. The whole slab's are often states of its untreated back, so the upper half's take only levels with a third or more of their weight above about the starting slab's middle, and can jump by 1 eV or more as a level crosses that share. They are a thin slab's, which may be surface states, and aren't the bulk's ionisation energy or electron affinity.", "edges": {"r²SCAN+rVV10": {"before": {"whole_slab": [-6.84, -2.36], "upper_half": [-6.84, -2.36]}, "after": {"whole_slab": [-6.94, -2.64], "upper_half": [-6.93, -2.64]}}, "HSE06": {"before": {"whole_slab": [-7.53, -1.91], "upper_half": [-7.53, -1.91]}, "after": {"whole_slab": [-7.48, -2.21], "upper_half": [-7.48, -2.21]}}}, "rise_of_the_vacuum_level_over_the_held_atoms'_potential": {"r²SCAN+rVV10": 0.25, "RPBE": 0.25, "rev-vdW-DF2": 0.23, "HSE06": 0.26}}, "other_structures": {"others_that_r²SCAN+rVV10_relaxed_to_within_0.01_to_0.2_eV_a_cell": 0}, "structure": {"about": "Relaxed in r²SCAN+rVV10, in Cartesian Å, and without its 63 deepest atoms.", "cell": [[11.87, 0.0, 0.0], [-4.945, 11.033, 0.0], [0.0, 0.0, 28.0]], "added": ["S -1.84 8.97 11.02"], "others": ["O 0.34 2.58 10.77", "O 6.59 6.30 10.76", "O 1.06 10.05 10.76", "O -2.34 5.29 10.32", "O 3.90 9.04 10.32", "O 3.28 1.74 10.30", "O 9.47 1.61 10.23", "O 3.87 5.29 10.22", "Hf -0.48 10.94 9.90", "O 5.72 1.55 9.88", "Hf -1.19 3.43 9.88", "Hf 5.06 7.16 9.87", "O 0.11 5.11 9.84", "O 6.30 8.85 9.83", "O 0.88 7.46 9.66", "Hf -1.11 6.79 9.64", "Hf 5.08 10.59 9.60", "Hf 4.47 3.28 9.60", "O 6.49 3.83 9.57", "O 0.17 0.14 9.57", "Hf -3.69 9.39 9.36", "Hf 2.05 9.15 9.34", "Hf 7.68 5.49 9.34", "Hf 1.42 1.78 9.34", "Hf 2.01 5.69 9.32", "Hf 7.62 2.03 9.32", "O -3.12 7.40 8.86", "O 2.43 3.69 8.82", "O 8.03 0.02 8.82", "O -2.37 10.88 8.66", "O 3.22 7.24 8.61", "O 8.84 3.56 8.60", "O 0.37 10.07 8.30", "O -0.25 2.72 8.28", "O 6.01 6.44 8.28", "O -1.08 6.54 7.65", "O 4.52 2.89 7.64", "O 5.15 10.23 7.64", "O 1.62 5.60 7.27", "O -4.00 9.27 7.27", "O 7.22 1.93 7.27", "O 8.03 5.53 7.06", "O 1.77 1.83 7.06", "O 2.41 9.20 7.04"]}, "beyond_DFT": {"method": "The RPA is exact exchange and the random-phase approximation's correlation on PBEsol's orbitals, in our DFT code, as single points without spin on the r²SCAN+rVV10 structures, and rSE adds renormalised single excitations. The slabs have one shifted k-point, or 2×2 where that needed a large correction, and 10 Å or more of vacuum, and the response a cutoff of 200 eV, with our DFT code's own corrections for the mesh and that cutoff. A 2×2 mesh moved three such energies by at most 2%, and six with large corrections by 1 to 22% (about 0.02 eV at most). 400 eV moved three on Si(100) by about 1%. These values haven't been checked against measurements.", "k_mesh": "1×1", "reaction": "O(surface) + H₂S(g) → S(surface) + H₂O(g)", "mean_from_the_starting_surface_eV": {"RPA": -0.42, "RPA+rSE": -0.18}, "doubts": ["rSE may overbind on a metal with an empty d shell: against 13 measured adsorptions on TiO₂ it did so by a mean 29% (0.23 eV), where the plain RPA erred by 8%."]}, "run_times": ["r²SCAN+rVV10 relaxation of the starting surface in our DFT code, with other functionals' single points (108 atoms): 774 s on 16 vCPUs (AMD EPYC).", "r²SCAN+rVV10 relaxations of a gas in our DFT code, with other functionals' single points, 4 runs (2 to 3 atoms): 143 to 800 s each on 8 vCPUs (AMD EPYC).", "relaxations with the treatment undone, on the learned potential PET-MAD-S (1.6): 448 s on 16 vCPUs (AMD EPYC).", "HSE06 single points in our DFT code, from r²SCAN+rVV10's states (108 atoms): 64 s on one H200.", "basin hopping on the learned potentials PET-MAD-XS and PET-MAD-S (1.6), 2 runs (108 atoms): 907 to 1,270 s each on 16 vCPUs (AMD EPYC, Intel Xeon).", "r²SCAN+rVV10 relaxations of a coverage's candidates in our DFT code, with other functionals' single points (108 atoms): 3,210 s on 16 vCPUs (Intel Xeon).", "relaxations with a learned potential, and not DFT (108 atoms): 1 s on one shared H100.", "HSE06 single points in our DFT code, from r²SCAN+rVV10's states (108 atoms): 2,019 s on 32 vCPUs (Intel Xeon).", "the RPA on PBEsol's orbitals, in our DFT code, 3 runs (3 to 108 atoms): 13 to 56 s each on one H100.", "the RPA on PBEsol's orbitals, in our DFT code (108 atoms): 51 s on one H200."]}